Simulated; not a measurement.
{"formula": "CsTi3Bi5", "space_group": "P6/mmm", "property": "the elastic constants, and the bulk, shear and Young's moduli", "method": {"name": "small strains, starting from the crystal as relaxed in LDA", "program": "our DFT code", "run_in": "LDA", "as_run": ["Our DFT code strained the relaxed crystal, in LDA."], "by_quantity": ["bulk modulus: LDA, Hill's mean"], "in_general": "The cell is strained slightly along each independent direction, its atoms are relaxed, and the elastic constants are read from the stresses, in the ground state's own method and magnetic order. The moduli are Hill's means for a dense polycrystal at 0 K. They say how a perfect crystal gives at first, and nothing of when it yields or breaks. Our DFT code, VASP or ABINIT gives the forces and stresses, and our own scripts fit the constants to them. Outside our DFT code they also relax the atoms, and they correct VASP's stress for its cutoff."}, "notes": ["Our DFT code strained the relaxed crystal, in LDA."], "caution": "Some of these results are doubtful; see the notes after them.", "structure": {"cell": {"a": 5.676, "c": 9.193}, "sites": [["Cs", "1a", 0, 0, 0], ["Ti", "3g", 0.5, 0, 0.5], ["Bi", "1b", 0, 0, 0.5], ["Bi", "4h", "1/3", "2/3", 0.2381]], "relaxed_in": "LDA", "starting_structure": "a calculated one from the Open Quantum Materials Database"}, "values": {"bulk_modulus_in_GPa": 33, "shear_modulus_in_GPa": 18, "Young's_modulus_in_GPa": 46}, "notes_on_the_results": {"notes": ["Elastic constants in GPa (atoms relaxed under strains of about 2%, x along a and y in the plane of a and b): C₁₁ = 97.9, C₁₂ = 44.7, C₁₃ = 16.4, C₃₃ = 26.5, C₄₄ = 12.7.", "A polycrystal, by Hill's mean: bulk modulus 33.4 GPa, shear modulus 18.1 GPa, Young's modulus 46.0 GPa, Poisson's ratio 0.27. The crystal is so anisotropic that the mean is only a rough guide, since Reuss's and Voigt's bounds put the bulk modulus between 24.9 and 41.9 GPa."]}, "run_times": {"this_calculation": ["Our DFT code, LDA relaxation in a fixed cell for the elastic constants, 4 runs (9 atoms, 1,152 k-points, 4 steps): 34 s to 2.2 min each on 16 vCPUs (Intel Xeon), summing to 5.6 min."]}}